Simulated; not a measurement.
{"formula": "V2O3", "space_group": "R-3c", "property": "the elastic constants, and the bulk, shear and Young's moduli", "method": {"name": "small strains, starting from the crystal as relaxed in LDA", "program": "our DFT code", "run_in": "LDA", "as_run": ["Our DFT code strained the relaxed crystal, in LDA."], "in_general": "The cell is strained slightly along each independent direction, its atoms are relaxed, and the elastic constants are read from the stresses, in the ground state's own method and magnetic order. The moduli are Hill's means for a dense polycrystal at 0 K. They say how a perfect crystal gives at first, and nothing of when it yields or breaks. Our DFT code, VASP or ABINIT gives the forces and stresses, and our own scripts fit the constants to them. Outside our DFT code they also relax the atoms, and they correct VASP's stress for its cutoff.", "caveats": ["The ground state's runs didn't search the filling of the open d or f shell, so a state of lower energy, perhaps with a gap, may have been missed."]}, "notes": ["Our DFT code strained the relaxed crystal, in LDA."], "values": {"bulk_modulus_in_GPa": 258, "shear_modulus_in_GPa": 111, "Young's_modulus_in_GPa": 292}, "structure": {"cell": {"a": 4.712, "c": 14.152}, "sites": [["V", "12c", 0, 0, 0.1605], ["O", "18e", 0.3271, 0, 0.25]], "relaxed_in": "LDA", "starting_structure": "a measured one from the Crystallography Open Database"}, "notes_on_the_results": {"notes": ["Elastic constants in GPa (atoms relaxed under strains of about 2%, x along a and y in the plane of a and b): C₁₁ = 358, C₁₂ = 164, C₁₃ = 216, C₃₃ = 448, C₄₄ = 152, C₁₄ = −33.6.", "A polycrystal, by Hill's mean: bulk modulus 258 GPa, shear modulus 111 GPa, Young's modulus 292 GPa, Poisson's ratio 0.31."]}, "run_times": {"this_calculation": ["Our DFT code, LDA relaxation in a fixed cell for the elastic constants, 5 runs (10 atoms, 15×15×15 k-mesh, spin-polarised): from 60 s (4 steps) to 5.2 min (5 steps) on 16 vCPUs (Intel Xeon), summing to 18 min."]}}